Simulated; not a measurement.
{"material": "amorphous SiO₂/largely crystalline HfO₂ with an oxide layer of Ho, at 3.6×10¹⁴ cations/cm²", "family": "thinner and thicker dipole layers between amorphous silica and largely crystalline hafnia", "design": {"dopant": "Ho", "codopant": null, "share": 50, "cations": 4}, "added_cations_1e14_per_cm2": {"Ho": 3.63}, "method": "Learned potentials made this structure. NEP89 quenched the two films, and PET-MAD relaxed them, and then, with every mass set to 25 u, melted the middle of the stack at 5000 K, held it at 3200 K for 4.5 ps, cooled it to 1400 K in 9 ps and then to 100 K, and relaxed it. r²SCAN in our DFT code at 500 eV (PAW, Γ point, dipole correction) then relaxed it for up to 12 steps, towards 0.12 eV/Å. Atoms tagged 0 stayed where the potentials put them, and those tagged 2 moved as one body. The undoped stacks' and crystalline oxides' values were calculated beforehand in our DFT code, with the same PAW files. A threshold shift is the vacuum step of a blank, which is the same stack with a layer of HfO₂, less this stack's. The learned potential is poor for open 4f shells, so it melted Y in place of Ho, and only the DFT relaxation tells the two apart. There Ho is trivalent, with its 4f electrons held in the core, so their levels are left out of the gap. The blank's layer has as many cations as this one. What HSE06 adds to the blank is taken from a blank with eight. No cell was tested for whether bonds still join the silica to the hafnia.", "check_against_measurements": "At this dose the method failed its check. With La, Al and Y, mean shifts from the blank were 0.165 V off, where predicting no shift gives 0.166, though the three came out in the measured order. From the stack with no layer, which wasn't the check's zero, they were 0.05 V off. The measured values were interpolated or scaled from other doses, and the other elements and quantities are unchecked at this one. No measured shift was compared for Ho.", "limits": "There is no silicon channel, gate metal or fixed charge, and the layer was put at the interface by hand. The potentials have no explicit long-range electrostatics. PET-MAD's energies favour large dipoles more than r²SCAN's do, so it probably exaggerates differences between layers. The slab's free faces can set its gap. The melt's height is fixed by an assumed volume for each oxide, which the added thickness mostly repeats.", "note": "This is one small glass. Its step scatters from glass to glass by 0.6 to 1.2 V, depending on the layer, so only the mean of many is a prediction. A state's shares are as our DFT code divides it among the atoms, and another division would give other shares.", "caution": "Some of these results are doubtful; see the notes after them.", "zero_of_the_shifts": "The blank only adds HfO₂ to HfO₂, which should shift nothing, yet its vacuum step lies 0.21 ± 0.05 V from that of the stack with no layer, for an unknown cause. So the zero of these shifts is unsure by about that much, and those from the blank were mostly more negative than the measured ones. This layer's mean shift is negative from the blank and positive from the stack with no layer, so the calculation doesn't show which way it moves a threshold.", "threshold_shift_of_all_cells_V": {"mean": -0.063, "standard_error": 0.062, "cells": 128, "mean_from_the_stack_with_no_layer": 0.15}, "r2SCAN": {"vacuum_step_hafnia_less_silica_eV": -2.49, "slab_gap_eV": 3.447, "highest_filled_state_shares": {"O": 0.96, "Si": 0.02, "Hf": 0.0, "Ho": 0.02}, "lowest_empty_state_shares": {"O": 0.39, "Si": 0.0, "Hf": 0.61, "Ho": 0.0}, "threshold_shift_V": 0.852, "largest_force_left_eV_per_angstrom": 0.115, "dopants": {"Ho": {"effective_coordination_number": 4.54, "oxygen_bond_angstrom": 2.218, "share_of_its_oxygens_on_Si": 0.42, "share_of_its_oxygens_on_Hf": 0.74}}, "Si_O_Si_bridges": 45, "oxygens_on_one_Si": 7, "O_O_bonds": 0}, "HSE06_on_that_structure": {"vacuum_step_hafnia_less_silica_eV": -2.656, "slab_gap_eV": 4.479}, "structure_from_the_learned_potentials": {"cell_angstrom": [10.5, 10.5, 28.0], "elements": "O O Si O Si O Si O O O O Si O Si O O Si O O O O O O Si O O O O Si O O O Si Si Si O O Si O O Si O Si O O Si Si O O Si O Si Si O Si Si O O O O O O O O O O O Si O O Si Si O O Hf Hf O O O Hf Hf O O O O Hf Hf O Hf O Hf Hf O O O O O O O Hf Hf O O O O O O O O O Hf Hf O O O Hf Hf O O Hf O Hf O O O O Hf O Hf Hf O Hf Hf O O O O O Hf O Hf O O O O Ho Ho O O O O Ho Ho O", "tags": "0000110011101101010100000011000010000101101100111010111101000110010010101112212211121221222121112122111121111221121212222122211122211222121212211111111111", "positions_angstrom": [[2.664, 7.051, 7.521], [5.564, 3.476, 7.993], [6.219, 0.589, 7.023], [2.446, 10.055, 8.933], [4.155, 4.159, 11.969], [8.991, 1.637, 10.247], [6.163, 3.412, 6.492], [1.375, 8.033, 5.489], [5.24, 9.189, 14.416], [6.738, 6.513, 10.071], [0.592, 6.986, 12.28], [8.824, 4.387, 7.31], [5.017, 5.594, 11.956], [5.844, 1.481, 12.036], [7.292, 1.156, 8.135], [0.302, 5.144, 10.547], [5.41, 6.345, 5.999], [4.154, 7.048, 9.903], [6.736, 7.254, 5.69], [0.2, 10.013, 10.264], [0.376, 8.959, 7.74], [8.032, 5.595, 7.99], [9.531, 3.603, 8.551], [0.558, 3.048, 8.573], [3.46, 4.846, 8.571], [6.916, 9.828, 6.288], [4.836, 2.658, 12.633], [6.237, 1.614, 10.468], [0.179, 8.973, 6.142], [4.008, 6.889, 5.305], [3.392, 2.081, 8.593], [5.607, 4.732, 5.675], [1.194, 3.96, 11.223], [7.649, 8.38, 6.48], [3.836, 6.4, 8.448], [9.908, 4.815, 6.17], [5.872, 1.86, 6.026], [9.394, 0.171, 10.917], [5.21, 6.528, 7.597], [1.258, 7.704, 9.862], [8.455, 0.886, 13.711], [7.77, 8.082, 8.091], [5.414, 6.783, 10.923], [9.248, 7.08, 10.052], [9.162, 8.438, 5.843], [3.307, 0.58, 7.97], [7.977, 6.816, 9.08], [9.53, 0.246, 12.54], [9.4, 1.91, 14.495], [0.934, 4.253, 6.064], [0.868, 3.184, 12.571], [4.21, 3.451, 8.857], [7.544, 1.026, 9.722], [5.05, 0.079, 12.178], [1.088, 9.176, 9.181], [4.894, 9.119, 12.831], [0.987, 2.714, 5.443], [4.52, 3.562, 10.441], [1.383, 4.032, 7.594], [1.86, 5.415, 5.431], [4.829, 0.07, 7.719], [1.24, 2.878, 10.011], [7.222, 1.553, 12.857], [2.594, 0.757, 6.516], [7.766, 3.491, 6.511], [7.829, 10.296, 14.687], [0.278, 0.039, 5.635], [2.464, 6.873, 5.901], [5.639, 8.069, 11.875], [0.528, 1.597, 7.824], [0.207, 6.761, 10.731], [1.073, 1.298, 6.294], [2.613, 4.761, 11.495], [7.385, 5.156, 16.866], [8.74, 5.218, 18.45], [2.422, 8.701, 22.275], [0.951, 8.704, 20.881], [2.311, 0.255, 18.36], [8.922, 8.712, 20.674], [2.423, 1.699, 22.274], [3.553, 8.922, 18.565], [7.374, 1.521, 17.315], [4.496, 7.014, 18.864], [1.276, 10.452, 22.695], [4.8, 4.989, 16.983], [2.422, 5.197, 22.272], [10.339, 3.45, 21.159], [10.139, 5.218, 16.817], [7.676, 5.202, 22.259], [3.72, 6.95, 22.644], [5.085, 6.951, 21.169], [0.963, 3.655, 17.216], [3.719, 10.45, 22.65], [3.382, 0.868, 14.408], [5.982, 3.047, 15.202], [1.953, 7.433, 15.221], [8.922, 1.701, 20.677], [2.436, 3.268, 18.533], [0.954, 5.2, 20.876], [5.083, 10.451, 21.171], [3.642, 5.027, 18.561], [7.5, 6.823, 18.826], [4.831, 10.461, 19.066], [9.897, 8.586, 16.917], [3.668, 8.705, 20.688], [7.674, 3.515, 18.765], [7.096, 8.892, 17.366], [4.96, 3.395, 19.028], [2.019, 5.564, 17.569], [6.198, 8.702, 20.875], [5.086, 3.45, 21.168], [0.641, 10.247, 17.327], [10.172, 3.565, 18.976], [6.2, 1.699, 20.882], [4.223, 9.016, 16.683], [10.341, 6.951, 21.157], [0.773, 6.998, 16.842], [8.973, 6.954, 22.627], [6.53, 10.449, 22.693], [7.675, 8.702, 22.26], [8.926, 5.203, 20.674], [4.08, 2.752, 14.782], [1.275, 3.451, 22.695], [8.971, 10.454, 22.637], [3.672, 1.698, 20.688], [9.688, 10.397, 18.924], [8.664, 8.483, 18.552], [10.494, 1.743, 17.205], [7.677, 1.7, 22.264], [10.337, 10.454, 21.162], [3.72, 3.447, 22.644], [3.1, 9.376, 14.994], [8.89, 1.888, 18.533], [6.2, 5.202, 20.874], [6.531, 3.455, 22.69], [1.278, 6.948, 22.69], [1.743, 8.41, 17.914], [8.97, 3.453, 22.63], [6.269, 3.42, 17.134], [3.672, 5.197, 20.688], [3.734, 1.679, 18.57], [0.954, 1.702, 20.879], [6.532, 6.953, 22.688], [3.607, 4.404, 13.642], [10.073, 6.916, 18.942], [6.292, 10.471, 16.095], [2.423, 6.462, 13.201], [2.018, 3.077, 15.61], [4.566, 1.856, 16.805], [7.959, 10.034, 10.357], [3.314, 8.584, 13.052], [6.084, 6.892, 17.168], [0.938, 1.733, 14.132], [1.305, 10.246, 15.473]]}, "structure_after_r2SCAN": {"cell_angstrom": [10.5, 10.5, 28.0], "elements": "O O Si O Si O Si O O O O Si O Si O O Si O O O O O O Si O O O O Si O O O Si Si Si O O Si O O Si O Si O O Si Si O O Si O Si Si O Si Si O O O O O O O O O O O Si O O Si Si O O Hf Hf O O O Hf Hf O O O O Hf Hf O Hf O Hf Hf O O O O O O O Hf Hf O O O O O O O O O Hf Hf O O O Hf Hf O O Hf O Hf O O O O Hf O Hf Hf O Hf Hf O O O O O Hf O Hf O O O O Ho Ho O O O O Ho Ho O", "tags": "0000110011101101010100000011000010000101101100111010111101000110010010101112212211121221222121112122111121111221121212222122211122211222121212211111111111", "positions_angstrom": [[2.664, 7.051, 7.521], [5.564, 3.476, 7.993], [6.219, 0.589, 7.023], [2.446, 10.055, 8.933], [4.127, 4.226, 11.923], [9.006, 1.651, 10.243], [6.163, 3.412, 6.492], [1.375, 8.033, 5.489], [5.152, 9.428, 14.224], [6.74, 6.5, 10.072], [0.551, 6.99, 12.243], [8.824, 4.387, 7.31], [4.99, 5.66, 11.936], [5.747, 1.519, 11.945], [7.292, 1.156, 8.135], [0.289, 5.179, 10.468], [5.41, 6.345, 5.999], [4.149, 7.086, 9.886], [6.736, 7.254, 5.69], [0.177, 10.01, 10.26], [0.376, 8.959, 7.74], [8.032, 5.595, 7.99], [9.531, 3.603, 8.551], [0.558, 3.048, 8.573], [3.46, 4.846, 8.571], [6.916, 9.828, 6.288], [4.764, 2.699, 12.583], [6.273, 1.734, 10.434], [0.179, 8.973, 6.142], [4.008, 6.889, 5.305], [3.392, 2.081, 8.593], [5.607, 4.732, 5.675], [1.175, 4.019, 11.172], [7.649, 8.38, 6.48], [3.836, 6.4, 8.448], [9.908, 4.815, 6.17], [5.872, 1.86, 6.026], [9.368, 0.173, 10.9], [5.21, 6.528, 7.597], [1.26, 7.721, 9.856], [8.381, 0.896, 13.676], [7.77, 8.082, 8.091], [5.415, 6.828, 10.892], [9.229, 7.116, 10.037], [9.162, 8.438, 5.843], [3.307, 0.58, 7.97], [7.966, 6.816, 9.068], [9.479, 0.27, 12.526], [9.276, 2.021, 14.372], [0.934, 4.253, 6.064], [0.82, 3.302, 12.541], [4.21, 3.451, 8.857], [7.552, 1.069, 9.713], [4.872, 0.149, 11.909], [1.084, 9.19, 9.172], [4.813, 9.222, 12.652], [0.987, 2.714, 5.443], [4.522, 3.601, 10.431], [1.383, 4.032, 7.594], [1.86, 5.415, 5.431], [4.829, 0.07, 7.719], [1.24, 2.889, 10.012], [7.054, 1.426, 12.872], [2.594, 0.757, 6.516], [7.766, 3.491, 6.511], [7.867, 10.313, 14.723], [0.278, 0.039, 5.635], [2.464, 6.873, 5.901], [5.644, 8.14, 11.816], [0.528, 1.597, 7.824], [0.184, 6.785, 10.688], [1.073, 1.298, 6.294], [2.594, 4.818, 11.426], [7.249, 5.255, 16.679], [8.612, 5.313, 18.24], [2.264, 8.792, 22.068], [0.794, 8.795, 20.674], [2.191, 0.333, 18.14], [8.765, 8.803, 20.467], [2.266, 1.79, 22.067], [3.419, 9.009, 18.352], [7.227, 1.598, 17.162], [4.376, 7.098, 18.669], [1.118, 10.544, 22.488], [4.664, 5.071, 16.785], [2.265, 5.288, 22.065], [10.182, 3.542, 20.952], [10.01, 5.314, 16.613], [7.519, 5.294, 22.052], [3.563, 7.041, 22.437], [4.928, 7.043, 20.962], [0.832, 3.753, 17.031], [3.562, 10.542, 22.443], [3.215, 0.946, 14.232], [5.884, 3.086, 15.056], [1.868, 7.505, 15.05], [8.765, 1.793, 20.47], [2.309, 3.358, 18.328], [0.797, 5.291, 20.669], [4.926, 10.542, 20.964], [3.505, 5.116, 18.353], [7.367, 6.909, 18.63], [4.694, 10.55, 18.866], [9.768, 8.66, 16.72], [3.511, 8.796, 20.482], [7.563, 3.608, 18.566], [6.947, 8.97, 17.197], [4.828, 3.48, 18.829], [1.884, 5.654, 17.377], [6.04, 8.794, 20.668], [4.929, 3.542, 20.961], [0.509, 10.32, 17.12], [10.044, 3.658, 18.778], [6.043, 1.791, 20.675], [4.116, 9.059, 16.485], [10.184, 7.043, 20.95], [0.649, 7.086, 16.628], [8.816, 7.046, 22.42], [6.372, 10.541, 22.486], [7.518, 8.794, 22.053], [8.768, 5.295, 20.467], [3.966, 2.803, 14.649], [1.118, 3.543, 22.488], [8.814, 10.546, 22.43], [3.514, 1.79, 20.481], [9.558, 10.477, 18.729], [8.532, 8.573, 18.347], [10.375, 1.823, 17.017], [7.52, 1.792, 22.058], [10.18, 10.546, 20.955], [3.563, 3.538, 22.437], [3.0, 9.464, 14.802], [8.769, 1.968, 18.326], [6.043, 5.294, 20.667], [6.373, 3.546, 22.483], [1.121, 7.04, 22.483], [1.603, 8.491, 17.734], [8.813, 3.544, 22.423], [6.153, 3.516, 16.958], [3.514, 5.289, 20.481], [3.593, 1.763, 18.37], [0.796, 1.794, 20.672], [6.374, 7.045, 22.481], [3.559, 4.494, 13.582], [9.937, 7.005, 18.75], [6.194, 10.553, 15.944], [2.398, 6.522, 13.09], [1.891, 3.137, 15.457], [4.431, 1.909, 16.616], [7.918, 10.071, 10.358], [3.264, 8.621, 12.902], [5.953, 6.978, 16.996], [0.81, 1.802, 14.012], [1.18, 10.298, 15.284]]}, "notes_on_the_results": {"known_limit": "Where our DFT code holds a lanthanide's 4f shell in the core, it uses pslibrary's PAW files with an added f projector. That projector was set by agreement with VASP, so a repeat in VASP isn't wholly independent. "}, "run_times": ["melt and quench of 2 cells with the learned potential PET-MAD, 64 runs (154 atoms): 1,901 to 5,498 s each on 4 vCPUs (AMD EPYC, Intel Xeon).", "r²SCAN relaxation in our DFT code, 128 runs (154 atoms): 103 to 530 s each on 16 vCPUs (AMD EPYC, Intel Xeon).", "HSE06 single point in our DFT code, 4 runs (154 atoms): 610 to 1,066 s each on 16 vCPUs (AMD EPYC, Intel Xeon)."]}